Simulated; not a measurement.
{"formula": "MnPtGa", "space_group": "P6_3/mmc", "property": "shifts of the vibrations at Γ with pressure", "method": {"name": "harmonic modes at Γ, from force constants by displacements in r²SCAN, in cells with 2% less and more volume, with the shape and atoms relaxed, in the same magnetic order", "program": "The DFT code, with our own scripts for the modes and their slopes", "known_error": "In our only test on a metal, Sb, the slope was nearly twice the measured one, while in 14 insulators without moments, half of 62 measured slopes, all under 10 cm⁻¹ per GPa, were met within 0.4."}, "notes": ["A Grüneisen parameter is −d ln ν/d ln V, and a slope is that times the frequency over the bulk modulus, both at zero pressure and 0 K.", "In our tests, two codes' Grüneisen parameters differed by up to 0.15 for lines above 170 cm⁻¹, and mostly by up to 0.4 for those from 90 to 150, and none under 90 was compared. For a line near 90 cm⁻¹ that pressure softens fast, they were −5.9 and −4.4.", "In our tests on 20 non-magnetic metals in r²SCAN, 1.5 times the k-points along each axis changed the highest line's Grüneisen parameter by 3% or less in 18, and by 10 and 14% in the other two.", "The k-points can move a metal's low modes far: in our tests a denser mesh raised one by half in one metal, and made a large imaginary one real in another.", "The values leave out spin–orbit coupling.", "The remaining notes are on the crystal's structure and ground state.", "r²SCAN can give a metal moments that are too large, or that the real one lacks, and can choose the wrong order.", "r²SCAN's large moments on Mn made several metals' volumes over 5% too large in our tests."], "caution": "Some of these results are doubtful; see the notes after them.", "values": {"highest_mode_slope_cm-1_per_GPa": 4.2, "highest_mode_gruneisen_parameter": 2.42, "least_gruneisen_parameter_of_modes_from_50_cm-1": -0.8, "modes": [{"frequency_cm-1": 70, "symmetry": "E2g", "allowed_in": "Raman", "gruneisen_parameter": 1.8, "slope_cm-1_per_GPa": 0.9, "kinetic_energy_and_motion": "Pt 80%, Ga 20%"}, {"frequency_cm-1": 72, "symmetry": "A2u", "allowed_in": "infrared", "gruneisen_parameter": 9.6, "slope_cm-1_per_GPa": 4.7, "kinetic_energy_and_motion": "Ga 64%, Pt 33%"}, {"frequency_cm-1": 87, "symmetry": "B1g", "allowed_in": "neither Raman nor infrared", "gruneisen_parameter": -0.8, "slope_cm-1_per_GPa": -0.5, "kinetic_energy_and_motion": "Pt 62%, Ga 38%"}, {"frequency_cm-1": 123, "symmetry": "B1g", "allowed_in": "neither Raman nor infrared", "gruneisen_parameter": 4.7, "slope_cm-1_per_GPa": 3.9, "kinetic_energy_and_motion": "Ga 62%, Pt 38%"}, {"frequency_cm-1": 147, "symmetry": "E2u", "allowed_in": "neither Raman nor infrared", "gruneisen_parameter": 2.2, "slope_cm-1_per_GPa": 2.2, "kinetic_energy_and_motion": "Mn 100%"}, {"frequency_cm-1": 148, "symmetry": "A2u", "allowed_in": "infrared", "gruneisen_parameter": 2.1, "slope_cm-1_per_GPa": 2.1, "kinetic_energy_and_motion": "Mn 80%"}, {"frequency_cm-1": 159, "symmetry": "E1u", "allowed_in": "infrared", "gruneisen_parameter": 2.6, "slope_cm-1_per_GPa": 2.9, "kinetic_energy_and_motion": "Mn 75%, Pt 25%"}, {"frequency_cm-1": 228, "symmetry": "E1u", "allowed_in": "infrared", "gruneisen_parameter": 1.6, "slope_cm-1_per_GPa": 2.5, "kinetic_energy_and_motion": "Ga 78%"}, {"frequency_cm-1": 229, "symmetry": "E2g", "allowed_in": "Raman", "gruneisen_parameter": 1.73, "slope_cm-1_per_GPa": 2.7, "kinetic_energy_and_motion": "Ga 80%, Pt 20%"}, {"frequency_cm-1": 251, "symmetry": "B2u", "allowed_in": "neither Raman nor infrared", "gruneisen_parameter": 2.42, "slope_cm-1_per_GPa": 4.2, "kinetic_energy_and_motion": "Mn 100%"}], "bulk_modulus_GPa": 146, "percent_change_of_axes_for_1_percent_of_volume": {"a": 0.24, "c": 0.51}}, "structure": {"cell": {"a": 4.326, "c": 5.577}, "sites": [["Mn", "2a", 0, 0, 0], ["Pt", "2c", "1/3", "2/3", 0.25], ["Ga", "2d", "1/3", "2/3", 0.75]], "relaxed_in": "r²SCAN", "starting_structure": "a measured one from the Crystallography Open Database"}, "ground_state": {"method": "r²SCAN", "program": "dft", "energy_above_hull_meV_per_atom": 0, "magnetic_order": "ferromagnetic"}, "notes_on_the_results": {"notes": ["If it's really a metal, free electrons largely hide the infrared lines.", "A separate calculation of its harmonic spectrum, by frozen waves, found no imaginary mode at its own wavevectors."]}, "run_times": {"this_property": ["r²SCAN relaxation in a fixed cell, 5 runs (6 atoms, 1,296 k-points, spin-polarised, 1 step): 6 to 10 s each on 16 vCPUs (AMD EPYC), summing to 40 s.", "r²SCAN finite-difference Γ-point phonons with their ground state, 3 runs (6 atoms, 1,296 k-points, spin-polarised): 2.2 to 4.2 min each on 16 vCPUs (AMD EPYC), summing to 10 min.", "Together these used 2.9 vCPU-hours."]}}